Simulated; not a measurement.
{"formula": "SrMg3In4", "space_group": "P4/mmm", "property": "relaxed structure and formation energy", "method": {"name": "r²SCAN", "program": "dft", "known_error": "On alloys and other crystals with few anions or none in our tests, it missed measured formation enthalpies by 0.05 eV per atom and volumes by 1.5% on average. Its competing phases and elements may have used any of our builds. Put on one zero, their energies agreed within 0.13 meV per atom in nine of ten, but about one magnetic run in fifty ended in another state."}, "notes": ["A learned potential took the relaxation's first steps, and DFT finished it. No distortion of lower symmetry was looked for, except any that an order of spins or orbitals brings, so the crystal may be unstable against one.", "The hull is built from a list of measured and predicted phases of these elements, in the same method. Most of those were relaxed by a learned potential and then loosely by DFT, which in a few left the potential's cell as it was.", "The states at the Fermi level are averaged over about 0.1 eV.", "A label such as Mg1 counts that element's sites, in the structure's order.", "The formation energy is relative to fcc Sr (ferromagnetic in r²SCAN, unlike the real metal; the moments lower that metal by about 8 meV per Sr atom), hcp Mg and tetragonal In.", "Our list of phases has no other structure of this formula, so none was compared."], "structure": {"cell": {"a": 5.05, "c": 7.907}, "sites": [["Sr", "1a", 0, 0, 0], ["Mg", "1b", 0, 0, 0.5], ["Mg", "1c", 0.5, 0.5, 0], ["Mg", "1d", 0.5, 0.5, 0.5], ["In", "4i", 0, 0.5, 0.2771]], "relaxed_in": "r²SCAN", "before_relaxation": {"source": "a calculated one from the Alexandria database", "space_group": "Pmma", "cell": {"a": 10.314, "b": 7.772, "c": 5.157}, "sites": [["Sr", "2a", 0, 0, 0], ["Mg", "2b", 0, 0.5, 0], ["Mg", "2e", 0.25, 0, 0.4919], ["Mg", "2f", 0.25, 0.5, 0.4751], ["In", "4h", 0, 0.2758, 0.5], ["In", "4k", 0.25, 0.2756, 0.981]]}}, "values": {"formation_energy_eV_per_atom": -0.238, "energy_above_hull_meV_per_atom": 88, "cohesive_energy_eV_per_atom": 2.3, "band_gap_eV": 0.0, "states_at_fermi_level_per_eV_per_atom": 0.33, "unenhanced_sommerfeld_coefficient_mJ_per_K2_per_mol_of_atoms": 0.78, "density_g_per_cm3": 5.1, "volume_Å3_per_atom": 25.21, "magnetic_order": "none", "dimensions_of_bonding": 3, "is_polar": false, "nearest_neighbours_Å": {"Mg–In": 3.08, "Sr–In": 3.34}, "neighbours": {"Sr": "8 In at 3.34 Å and 4 Mg at 3.57 Å", "Mg1": "8 In at 3.08 Å and 4 Mg at 3.57 Å", "Mg2": "8 In at 3.34 Å and 4 Sr at 3.57 Å", "Mg3": "8 In at 3.08 Å and 4 Mg at 3.57 Å", "In": "6 Mg (4 at 3.08 and 2 at 3.34 Å), 2 Sr at 3.34 Å and 5 In (1 at 3.53 and 4 at 3.57 Å)"}, "lowest_mixture_of_other_formulas": [{"formula": "SrMgIn3", "space_group": "I-4m2", "share_of_atoms": 0.625, "formation_energy_eV_per_atom": -0.444, "structure_is_from": "the Materials Project"}, {"formula": "Mg2In", "space_group": "P-62m", "share_of_atoms": 0.375, "formation_energy_eV_per_atom": -0.13, "structure_is_from": "the Materials Project"}], "energy_above_that_mixture_meV_per_atom": 88}, "notes_on_the_results": {"notes": ["The crystal's relaxation began in space group Pmma with 16 atoms in the primitive cell, and ended within 0.03 Å of the higher symmetry of space group P4/mmm.", "No moments survive from a start with parallel spins."]}, "run_times": {"relaxation_and_ground_state": ["The learned potential PET-MAD, first guess at the structure, which DFT may not use (16 atoms): 15 s on 4 vCPUs (AMD EPYC).", "r²SCAN single point, 6 runs: from 6 s (8 atoms, 150 k-points, light settings) to 31 s (16 atoms, 45 k-points, spin-polarised) on 4 vCPUs (Intel Xeon), summing to 1.7 min.", "r²SCAN single point (16 atoms, 90 k-points, spin-polarised, light settings): 18 s on 16 vCPUs (Intel Xeon).", "r²SCAN relaxation, 3 runs: from 17 s (8 atoms, 490 k-points, 7 steps) to 52 s (16 atoms, 240 k-points, 7 steps) on 16 vCPUs (Intel Xeon), summing to 1.8 min.", "r²SCAN relaxation (8 atoms, 192 k-points, 5 steps): 23 s on 4 vCPUs (Intel Xeon).", "r²SCAN single point with band energies (8 atoms, 216 k-points, bands at 123 k-points): 7 s on 16 vCPUs (AMD EPYC).", "Together these used 45 vCPU-minutes."]}}